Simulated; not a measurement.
{"formula": "CaSn3Se4", "space_group": "Cmmm", "property": "orbital make-up of the electronic states", "method": {"name": "r²SCAN+rVV10, with Löwdin's projections of the states", "program": "our DFT code", "known_error": "In our tests on 61 crystals, our DFT code and VASP agreed within 0.05 eV on a centre and 1 point on a share nine times in ten, but another choice of orbitals often changes a share by 10 to 60% of itself, and typically moves a centre by 0.1 eV, or by 0.3 for an early metal's d and 0.7 for a metal's p."}, "notes": ["Our DFT code projects the states on free atoms' orbitals, made orthogonal by Löwdin's method, and our own script averages over energy, so counts and shares are approximate.", "A shell's centre is the mean energy of the middle 80% of its filled states, over all its element's atoms, and its marks are the means around their 10% and 90% points. Its count includes its share of the bonds, so a formally empty shell has one too.", "Energies are from the Fermi level, and states are counted down to −17 eV. A shell may have gaps between its marks, so its centre is a mean and needn't be a level. Weight in a distant band can pull a mark far out, and the centre too.", "Densities of states are of both spins, and are converged to about 5%, except beside narrow peaks and in dips. Those at the Fermi level are averaged over about 0.1 eV, so beside a steep edge they take in its tail.", "The rest of the states lies in shells that aren't named, such as most elements' outer s, or in no orbital, as between the atoms. Most metals' empty p shells aren't projected on, so their neighbours' counts and shares take in part of that weight.", "The empty d shell of Ca is projected on for the shares, and not for the counts.", "The d shell of Ca is wide enough to take in part of the neighbours' states, so its weight at the Fermi level can be too high.", "These states are calculated without spin–orbit coupling, which would split Se 4p and Sn 5p.", "The remaining notes are on the crystal's structure and ground state.", "The ground state's two gaps alone don't show whether spin–orbit coupling has inverted the bands."], "caution": "The crystal's structure or ground state is in some doubt; see the notes after the results.", "structure": {"cell": {"a": 8.484, "b": 11.98, "c": 4.227}, "sites": [["Ca", "2a", 0, 0, 0], ["Sn", "2b", 0.5, 0, 0], ["Sn", "4f", 0.25, 0.25, 0.5], ["Se", "4h", 0.2448, 0, 0.5], ["Se", "4i", 0, 0.2474, 0]], "relaxed_in": "r²SCAN+rVV10", "starting_structure": "a calculated one from the Alexandria database"}, "values": {"filled_shells": {"Sn 5s": {"electrons_per_atom": 1.9, "centre_eV": -6.47, "lower_mark_eV": -9.3, "upper_mark_eV": -1.4}, "Sn 5p": {"electrons_per_atom": 1.7, "centre_eV": null, "lower_mark_eV": null, "upper_mark_eV": -2.2}, "Se 4p": {"electrons_per_atom": 4.7, "centre_eV": -3.56, "lower_mark_eV": -6.4, "upper_mark_eV": -1.7}}, "states_at_the_fermi_level_per_eV_per_atom": 0.003, "mean_states_per_eV_per_atom_in_ranges_from_the_fermi_level": {"−1.5 to 0 eV": 0.21, "−0.3 to 0 eV": 0.003, "0 to 0.3 eV": 0.012, "0 to 1.5 eV": 0.28}, "shares_at_the_fermi_level_percent": {"Sn 5p": 64, "Se 4p": 10, "Sn 5s": 6, "Ca 3d": 2, "the rest": 17}, "states_at_the_fermi_level_per_eV_per_atom_of_its_element": {"Ca 3d": 0.001, "Sn 5s": 0.001, "Sn 5p": 0.006, "Se 4p": 0.001}}, "ground_state": {"method": "r²SCAN+rVV10", "program": "our DFT code", "energy_above_hull_meV_per_atom": 58, "magnetic_order": "none"}, "notes_on_the_results": {"notes": ["Part of Sn 5p lies far down, among the s bands, which pull its lower mark down to −13.3 eV, and can pull its centre too, which comes out at −5.03 eV, so neither is given as a value.", "Within 1.5 eV of the Fermi level the density of states, per eV and atom and averaged over about 0.1 eV, is highest (0.62) at the upper end of that range. Within 1.5 eV of the Fermi level it is lowest (0.001) at −0.05 eV.", "The remaining notes are on the crystal's structure and ground state.", "The ground state's bands, in r²SCAN+rVV10, touch or overlap only slightly, and that functional can close a real gap."]}, "run_times": {"this_property": ["Our DFT code, r²SCAN+rVV10 single point with density of states, 2 runs (8 atoms, 175 k-points, 1,600-point k-mesh for the density of states): 26 to 30 s each on 16 vCPUs (AMD EPYC).", "Of these, the runs added for the analysis of the shells (methods run: r²SCAN+rVV10) used 6.9 vCPU-minutes.", "Of these, the runs added for the analysis of the Fermi level (methods run: r²SCAN+rVV10) used 8.0 vCPU-minutes.", "A calculation may also rest on runs that weren't added for it."]}}